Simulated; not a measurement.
{"formula": "Li5PS4Cl2", "space_group": "Amm2", "property": "refractive index and optical absorption", "method": {"name": "r²SCAN by independent particles, moved to HSE06's gap, without excitons, local fields, phonons or spin–orbit coupling", "program": "dft", "known_error": "In our tests on 54 crystals with direct gaps over 1.2 eV, it missed the refractive index measured below the gap by 3% on average, while Abbe numbers were about a quarter too high, and absorption near the edge was often only half the measured."}, "notes": ["The onsets share the error of HSE06's gap. In our tests on 150 semiconductors to which it gave 1 to 4 eV, HSE06 missed the measured gap by 0.3 eV on average, and was up to about 1 eV too narrow in ionic ones.", "Coordinates of k are in the reciprocal axes of the conventional cell.", "The remaining notes are on the crystal's structure and ground state.", "The gap in r²SCAN is typically 20 to 30% too narrow, by our tests."], "values": {"refractive_index_at_long_wavelengths": 1.95, "electronic_permittivity": 3.82, "refractive_index_at_589_nm": 2.0, "refractive_index_at_589_nm_by_polarisation": {"along a": 1.98, "along b": 2.01, "along c": 2.02}, "birefringence_at_long_wavelengths": 0.027, "birefringence_at_589_nm": 0.032, "abbe_number": 27, "onset_of_direct_absorption_at_1_per_μm_eV": 4.46, "onset_above_band_gap_eV": 0.59, "onset_of_direct_absorption_at_10_per_μm_eV": 5.21, "direct_absorption_at_589_nm_per_μm": 0, "efficiency_of_an_ideal_solar_cell_0.5_μm_thick_by_direct_absorption_percent": 0.0}, "structure": {"cell": {"a": 7.181, "b": 10.397, "c": 5.97}, "sites": [["Li", "2a", 0, 0, 0], ["Li", "8f", 0.254, 0.1926, 0.4868], ["P", "2b", 0.5, 0, 0.9434], ["S", "4c", 0.2673, 0, 0.7431], ["S", "4e", 0.5, 0.1601, 0.1456], ["Cl", "4d", 0, 0.1767, 0.2341]], "relaxed_in": "r²SCAN", "starting_structure": "a calculated one from the Materials Project"}, "ground_state": {"method": "r²SCAN", "program": "dft", "energy_above_hull_meV_per_atom": 19, "magnetic_order": "none"}, "notes_on_the_results": {"notes": ["Every transition is moved up by 0.74 eV, which makes the least direct gap 3.96 eV, as in HSE06. The band gap in HSE06 is 3.87 eV, and without phonons nothing is absorbed between the two.", "The transition across r²SCAN's least direct gap, at the zone-boundary point k = (0, 1, 0), is weak: its Kane energy 2|p|²/m is 0.02 eV, as a mean over polarisations (0.00 along a, 0.05 along b and 0.00 along c). The first transition at that point whose mean Kane energy is 1 eV or more lies 1.21 eV higher.", "Direct absorption that is under 1 per μm, but can still matter in a thick piece, begins at the least direct gap of 3.96 eV.", "Some polarisation reaches 1 per μm at 3.98 eV, and at 4.50 eV all of them do, a spread of 0.52 eV. By axis, it is first reached at 4.50 eV along a, 3.98 eV along b and 4.43 eV along c. In between, the strongest absorption falls back to 0.97 per μm, at 4.30 eV.", "Up to 11 eV, the mean ε₂, smoothed by 0.1 eV, has peaks of 4.8 at 6.1 eV, 4.6 at 6.9 eV and 8.2 at 8.9 eV."]}, "run_times": {"this_property": ["HSE06 single point with band energies (12 atoms, 32 k-points, bands at 1 k-point): 11 s on 16 vCPUs (Intel Xeon).", "r²SCAN single point with independent-particle optics (12 atoms, 72 k-points, 36-point k-mesh for the optics, 74 bands, k·p interpolation between the k-points): 41 s on 4 vCPUs (Intel Xeon).", "r²SCAN single point with independent-particle optics (12 atoms, 72 k-points, 1 k-point for the optics, 22 empty bands): 15 s on 4 vCPUs (Intel Xeon).", "Together these used 6.7 vCPU-minutes."]}}